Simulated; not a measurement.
{"material": "Ni(111) on MgTiO₃(0001) (ilmenite structure)", "family": "metal films on oxides and halides", "design": {"metal": "Ni(111)", "substrate": "MgTiO3(0001)"}, "interface": "Ni(111) on MgTiO₃(0001) (ilmenite structure)", "metal_structure": "fcc", "model": "A clean film on a clean face, at 0 K. It is strained to a common cell with at least six of its atoms to a layer, and never to a smaller one or a multiple of that, even where the two lattices match, so it usually meets the face at many different sites. The work of adhesion is the work to part them, or twice the metal's surface energy if that is less. The contact angle follows from it by the Young–Dupré equation.", "method": "r²SCAN+rVV10 with PAW at 450 eV, in the DFT code. The learned potential PET-MAD searched for the face's reconstruction and the film's placing, and DFT relaxed the lowest that it found, with the ceramic's lower half held and the film's outer layers rigid. There is no dipole correction. Each material's crystal and surface energy, and an insulator's band edges, were calculated once beforehand, and aren't among this design's timed runs.", "check_against_measurements": {"summary": "The work of adhesion was compared with published wetting, mostly read at second hand (Harding 1970, Ogino 1973, Li 1992, Gladkikh 2015, and others). Nearly all is of liquid drops, whose works were divided by 0.78, the median ratio of the liquids' measured tensions to the calculated surface energies. On 46 pairs, changes were 0.73 J/m² off, against 0.84 for predicting none, but changes of substrate alone were no better than predicting none, and Fe, Co and Ni on silica came out about 1 J/m² too low. So the least change is supported only for a change of metal. A single contact angle, fitted to all pairs, does better, at 0.60. Pairs that reacted in the laboratory were left out, though some are allowed here, such as Ti on MgO. The angle was not scored, and the height and the barrier are unchecked. Three pairs that were found later, on Y₂O₃ and BaTiO₃, were missed by 0.4 to 0.6 J/m², and leave those figures nearly as they are. Only 16 of the listed crystals were compared, so the rest are unchecked, as are films of Sb, Bi and compounds.", "properties": {"work of adhesion": {"bar": "missed, with an error in a change of 0.73 J/m² where at most 0.45 was allowed, and 73% of signs right where 80% were needed", "least_change_taken_as_resolved": "0.8 J/m²"}}, "failed": {"a work of adhesion's change between two substrates": "an error in a change of 0.68 J/m², against a bar of 0.45 and 0.60 for predicting no change"}}, "warnings": ["The pair was screened for reactions by a potential with no spin, which can miss this metal's.", "There is no Hubbard U, and no spin unless the metal is a magnet, so electrons that pass to the oxide's cations are poorly described."], "work_of_adhesion_J_per_m2": 0.91, "work_to_part_J_per_m2": 0.91, "work_to_part_before_sides_relax_J_per_m2": 1.26, "work_to_part_by_PET_MAD_J_per_m2": 0.58, "given_back_as_sides_relax_J_per_m2": {"film": 0.24, "ceramic": 0.12}, "contact_angle_degrees": 129, "metal_surface_energy_J_per_m2": 2.47, "ceramic_surface_energy_mean_of_both_faces_J_per_m2": 1.4, "first_layer_above_highest_ceramic_atom_angstrom": 2.2, "first_layer_to_nearest_ceramic_atom": {"Ni–Mg": {"least_angstrom": 2.51, "mean_angstrom": 2.88, "film_atoms": 13, "film_atoms_near_the_least": 9, "near_means_within_angstrom": 0.35}, "Ni–O": {"least_angstrom": 2.2, "mean_angstrom": 2.87, "film_atoms": 13, "film_atoms_near_the_least": 3, "near_means_within_angstrom": 0.35}, "Ni–Ti": {"least_angstrom": 3.43, "mean_angstrom": 3.93, "film_atoms": 13, "film_atoms_near_the_least": 4, "near_means_within_angstrom": 0.35}}, "in_the_top_angstrom_of_a_cell_of_the_bare_face": "1 Mg and 3 O", "area_angstrom2": 66.1, "film_principal_strains": [-0.0116, -0.0116], "angle_as_laid_between_film_shortest_in_plane_bond_and_face_shortest_repeat_degrees": 16.1, "k_mesh": [4, 4, 1], "electron_barrier_with_HSE06_edges_eV": 2.11, "ceramic_HSE06_gap_on_its_mesh_eV": 5.34, "barrier_range_over_the_middle_atoms_eV": 0.18, "barrier_definition": "The bulk's HSE06 conduction edge, lined up on the electrostatic potential at the slab's middle atoms, less the slab's r²SCAN+rVV10 Fermi level. The range is the span of those atoms' line-ups. That span is between single sites of a thin, relaxed slab, and isn't the mean's error. In 173 test designs the innermost atoms alone moved the mean by at most about 0.25 eV.", "bulk_HSE06_and_r2SCAN_edges_seconds_on_16_CPUs": 20, "crystals": ["MgTiO₃ is indexed in R-3, with a = 5.043 Å, c = 13.833 Å, as DFT relaxed it. It started from the Crystallography Open Database's entry 9003758, which PET-MAD relaxed first."], "structure_relaxed_by_PET_MAD": {"cell_angstrom": [[-7.565, 4.368, 0.0], [-7.565, -4.368, 0.0], [0.0, 0.0, 26.824]], "elements": ["Mg", "Mg", "Mg", "O", "O", "O", "O", "O", "O", "O", "O", "O", "Ti", "Ti", "Ti", "Ti", "Ti", "Ti", "O", "O", "O", "O", "O", "O", "O", "O", "O", "Mg", "Mg", "Mg", "Mg", "Mg", "Mg", "O", "O", "O", "O", "O", "O", "O", "O", "O", "Ti", "Ti", "Ti", "Ti", "Ti", "Ti", "O", "O", "O", "O", "O", "O", "O", "O", "O", "Mg", "Mg", "Mg", "Ni", "Ni", "Ni", "Ni", "Ni", "Ni", "Ni", "Ni", "Ni", "Ni", "Ni", "Ni", "Ni", "Ni", "Ni", "Ni", "Ni", "Ni", "Ni", "Ni", "Ni", "Ni", "Ni", "Ni", "Ni", "Ni", "Ni", "Ni", "Ni", "Ni", "Ni", "Ni", "Ni", "Ni", "Ni", "Ni", "Ni", "Ni", "Ni", "Ni", "Ni", "Ni", "Ni", "Ni", "Ni", "Ni", "Ni", "Ni", "Ni", "Ni", "Ni", "Ni"], "positions_angstrom": [[-7.568, 1.453, 5.5], [-2.524, 1.453, 5.5], [-12.611, 1.453, 5.5], [-6.596, 3.042, 5.79], [-9.117, -1.325, 5.79], [-4.074, -1.325, 5.79], [-4.386, 1.501, 5.789], [-6.908, -2.867, 5.789], [-9.43, 1.501, 5.789], [-11.72, -0.183, 5.789], [-6.676, -0.183, 5.789], [-1.633, -0.183, 5.789], [-10.088, -0.002, 6.62], [-5.045, -0.002, 6.62], [-7.567, 4.366, 6.62], [-5.045, 2.91, 7.114], [-7.566, -1.457, 7.114], [-10.088, 2.91, 7.114], [-13.564, -0.074, 7.987], [-8.52, -0.074, 7.987], [-3.477, -0.074, 7.987], [-5.765, 1.392, 7.987], [-8.286, -2.975, 7.987], [-10.808, 1.392, 7.987], [-10.935, -1.322, 7.987], [-5.892, -1.322, 7.987], [-8.414, 3.046, 7.987], [-7.565, 1.456, 8.915], [-2.522, 1.456, 8.915], [-5.043, -2.912, 8.915], [-10.099, 0.004, 9.476], [-5.042, -0.01, 9.476], [0.007, 0.008, 9.476], [-9.147, 1.524, 10.417], [-4.09, 1.553, 10.386], [-6.583, -2.853, 10.498], [-6.834, 0.051, 10.418], [-1.822, 0.048, 10.387], [-11.89, 0.093, 10.502], [-6.716, 2.79, 10.417], [-9.221, -1.602, 10.387], [-4.224, -1.61, 10.5], [-5.03, 2.884, 11.293], [-7.598, -1.457, 11.291], [-10.072, 2.937, 11.292], [-7.568, 1.454, 11.743], [-2.523, 1.454, 11.76], [-12.609, 1.455, 11.865], [-11.046, -1.583, 12.575], [-6.034, -1.63, 12.828], [-8.555, 2.774, 12.576], [-13.227, -0.044, 12.826], [-8.217, -0.061, 12.575], [-3.2, -0.041, 12.57], [-5.93, 1.649, 12.574], [-8.456, -2.752, 12.57], [-11.005, 1.669, 12.828], [-10.054, -0.018, 13.106], [-5.049, 0.038, 13.105], [-7.599, 4.343, 13.105], [-8.927, 1.135, 15.396], [-11.213, 1.799, 14.903], [-6.041, -1.868, 14.9], [-13.016, 0.079, 14.901], [-8.367, -1.206, 15.345], [-7.75, -3.54, 15.459], [-7.173, 2.799, 15.398], [-10.715, -0.564, 15.46], [-10.092, -2.906, 15.355], [-1.915, -0.882, 15.346], [-12.426, -2.265, 15.344], [-4.244, -0.251, 15.459], [-6.609, 0.448, 15.395], [-8.537, 2.477, 17.354], [-3.3, -1.275, 17.323], [-5.634, -0.592, 17.322], [-5.051, -2.91, 16.975], [-7.972, 0.115, 17.353], [-7.343, -2.21, 17.325], [-14.333, -0.205, 17.325], [-10.316, 0.804, 17.324], [-9.7, -1.569, 17.354], [-9.131, -3.92, 17.353], [-12.076, -0.876, 17.324], [-3.887, 1.129, 17.354], [-6.209, 1.784, 17.353], [-0.59, -0.56, 19.322], [-2.918, 0.112, 19.322], [-5.245, 0.784, 19.322], [-4.663, -1.567, 19.322], [-7.573, 1.456, 19.322], [-6.991, -0.895, 19.322], [-6.409, -3.247, 19.322], [-9.901, 2.128, 19.322], [-9.319, -0.224, 19.322], [-8.737, -2.575, 19.322], [-11.646, 0.448, 19.322], [-11.064, -1.903, 19.322], [-13.392, -1.231, 19.322], [-8.931, 1.12, 21.324], [-11.258, 1.792, 21.324], [-6.021, -1.903, 21.324], [-13.004, 0.112, 21.324], [-8.349, -1.231, 21.324], [-7.767, -3.583, 21.324], [-7.185, 2.8, 21.324], [-10.677, -0.559, 21.324], [-10.095, -2.911, 21.324], [-1.948, -0.895, 21.324], [-12.422, -2.239, 21.324], [-4.276, -0.224, 21.324], [-6.603, 0.448, 21.324]]}, "structure_relaxed_by_DFT": {"cell_angstrom": [[-7.565, 4.368, 0.0], [-7.565, -4.368, 0.0], [0.0, 0.0, 26.824]], "elements": ["Mg", "Mg", "Mg", "O", "O", "O", "O", "O", "O", "O", "O", "O", "Ti", "Ti", "Ti", "Ti", "Ti", "Ti", "O", "O", "O", "O", "O", "O", "O", "O", "O", "Mg", "Mg", "Mg", "Mg", "Mg", "Mg", "O", "O", "O", "O", "O", "O", "O", "O", "O", "Ti", "Ti", "Ti", "Ti", "Ti", "Ti", "O", "O", "O", "O", "O", "O", "O", "O", "O", "Mg", "Mg", "Mg", "Ni", "Ni", "Ni", "Ni", "Ni", "Ni", "Ni", "Ni", "Ni", "Ni", "Ni", "Ni", "Ni", "Ni", "Ni", "Ni", "Ni", "Ni", "Ni", "Ni", "Ni", "Ni", "Ni", "Ni", "Ni", "Ni", "Ni", "Ni", "Ni", "Ni", "Ni", "Ni", "Ni", "Ni", "Ni", "Ni", "Ni", "Ni", "Ni", "Ni", "Ni", "Ni", "Ni", "Ni", "Ni", "Ni", "Ni", "Ni", "Ni", "Ni", "Ni", "Ni"], "positions_angstrom": [[-7.568, 1.453, 5.5], [-2.524, 1.453, 5.5], [-12.611, 1.453, 5.5], [-6.596, 3.042, 5.79], [-9.117, -1.325, 5.79], [-4.074, -1.325, 5.79], [-4.386, 1.501, 5.789], [-6.908, -2.867, 5.789], [-9.43, 1.501, 5.789], [-11.72, -0.183, 5.789], [-6.676, -0.183, 5.789], [-1.633, -0.183, 5.789], [-10.088, -0.002, 6.62], [-5.045, -0.002, 6.62], [-7.567, 4.366, 6.62], [-5.045, 2.91, 7.114], [-7.566, -1.457, 7.114], [-10.088, 2.91, 7.114], [-13.564, -0.074, 7.987], [-8.52, -0.074, 7.987], [-3.477, -0.074, 7.987], [-5.765, 1.392, 7.987], [-8.286, -2.975, 7.987], [-10.808, 1.392, 7.987], [-10.935, -1.322, 7.987], [-5.892, -1.322, 7.987], [-8.414, 3.046, 7.987], [-7.565, 1.456, 8.915], [-2.522, 1.456, 8.915], [-5.043, -2.912, 8.915], [-10.096, 0.002, 9.469], [-5.042, -0.009, 9.469], [0.005, 0.006, 9.469], [-9.145, 1.524, 10.413], [-4.093, 1.551, 10.376], [-6.59, -2.849, 10.469], [-6.836, 0.054, 10.413], [-1.821, 0.048, 10.376], [-11.891, 0.085, 10.469], [-6.718, 2.788, 10.412], [-9.22, -1.601, 10.376], [-4.217, -1.605, 10.469], [-5.032, 2.891, 11.29], [-7.59, -1.458, 11.29], [-10.077, 2.932, 11.291], [-7.566, 1.455, 11.745], [-2.523, 1.455, 11.735], [-12.61, 1.456, 11.827], [-11.048, -1.587, 12.557], [-6.035, -1.627, 12.761], [-8.546, 2.783, 12.572], [-13.228, -0.044, 12.76], [-8.227, -0.057, 12.572], [-3.19, -0.039, 12.558], [-5.926, 1.64, 12.572], [-8.46, -2.743, 12.557], [-11.002, 1.67, 12.76], [-10.075, -0.014, 13.068], [-5.04, 0.017, 13.069], [-7.584, 4.362, 13.068], [-8.92, 1.127, 15.374], [-11.221, 1.793, 14.948], [-6.037, -1.875, 14.945], [-13.016, 0.081, 14.947], [-8.364, -1.223, 15.313], [-7.75, -3.563, 15.441], [-7.18, 2.789, 15.373], [-10.7, -0.559, 15.441], [-10.092, -2.912, 15.329], [-1.928, -0.886, 15.312], [-12.42, -2.261, 15.312], [-4.262, -0.248, 15.442], [-6.611, 0.45, 15.373], [-8.545, 2.469, 17.344], [-3.302, -1.261, 17.314], [-5.634, -0.583, 17.312], [-5.05, -2.91, 17.069], [-7.96, 0.109, 17.344], [-7.351, -2.221, 17.313], [-14.338, -0.213, 17.312], [-10.307, 0.8, 17.311], [-9.7, -1.568, 17.337], [-9.127, -3.921, 17.336], [-12.06, -0.88, 17.313], [-3.887, 1.126, 17.336], [-6.209, 1.795, 17.344], [-0.589, -0.556, 19.327], [-2.917, 0.116, 19.327], [-5.244, 0.788, 19.327], [-4.662, -1.564, 19.327], [-7.572, 1.46, 19.327], [-6.99, -0.892, 19.327], [-6.408, -3.244, 19.327], [-9.9, 2.131, 19.327], [-9.318, -0.22, 19.327], [-8.736, -2.572, 19.327], [-11.645, 0.452, 19.327], [-11.064, -1.9, 19.327], [-13.391, -1.228, 19.327], [-8.93, 1.124, 21.328], [-11.258, 1.796, 21.328], [-6.02, -1.9, 21.328], [-13.003, 0.116, 21.328], [-8.348, -1.228, 21.328], [-7.766, -3.58, 21.328], [-7.184, 2.803, 21.328], [-10.676, -0.556, 21.328], [-10.094, -2.908, 21.328], [-1.947, -0.892, 21.328], [-12.421, -2.236, 21.328], [-4.274, -0.22, 21.328], [-6.602, 0.452, 21.328]]}, "run_times": ["search of a film's placings with PET-MAD (112 atoms): 80 s on 16 vCPUs (AMD EPYC).", "r²SCAN+rVV10 relaxation of a slab (112 atoms): 492 s on 60 vCPUs (AMD EPYC).", "r²SCAN+rVV10 relaxation of a slab, 4 runs (52 to 60 atoms): 45 to 751 s each on 16 vCPUs (AMD EPYC).", "r²SCAN+rVV10 levels of a slab (112 atoms): 265 s on 60 vCPUs (AMD EPYC)."]}